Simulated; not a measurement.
{"formula": "LiRhF6", "space_group": "R-3", "property": "magnetocrystalline anisotropy and orbital moments", "method": {"name": "r²SCAN with spin–orbit coupling, in the projected form, by second variation, and then self-consistently", "program": "dft", "known_error": "Our tests hardly cover such a crystal, and so don't give its error. r²SCAN has no unique form for spins that can tilt. On 60 random magnets with small cells, in the DFT code but with older PAW data and coarser k-meshes, the spin–orbit part in its multicollinear form, which we trust less, differed from the projected form's by a median of 21%, and had the other sign for 6."}, "notes": ["These values belong to the calculated collinear order, which may well not be the real one, and another order would have others.", "With 4d and 5d ions we have set three insulators against measurements, whose sizes are uncertain by a factor of two or three. For SrRu₂O₆ and NaOsO₃ r²SCAN gave the measured easy axis, but a smaller size, by up to about five times, or fifteen with canting left out. For (NH₄)₂ReF₆, with rubidium standing in for its ammonium, it gave about twice the size that a powder's susceptibility suggests, and the other sign.", "The anisotropy is for 0 K, and includes the dipolar energy. We haven't tested the orbital moments against measurements.", "The remaining notes are on the crystal's structure and ground state.", "r²SCAN can choose the wrong magnetic order, or give one to a crystal that really has none."], "caution": "The crystal's structure or ground state is in some doubt; see the notes after the results.", "structure": {"cell": {"a": 4.96, "c": 13.51}, "sites": [["Li", "3a", 0, 0, 0], ["Rh", "3b", 0, 0, 0.5], ["F", "18f", 0.0154, 0.3741, 0.2472]], "relaxed_in": "r²SCAN", "starting_structure": "a measured one from the Crystallography Open Database"}, "values": {"anisotropy_constant_MJ_per_m3": 1.5, "anisotropy_energy_meV_per_magnetic_atom": 0.9, "easy_axis": "[1 −0.11 0.79]", "hard_axis": "[0.69 1 −0.02]", "direction_is_clear_of_the_known_error": null, "orbital_moments_μB": {"spins along [1 −0.11 0.79]": {"Rh": 0.145, "F": 0.015}, "spins along [1 −0.33 −0.21]": {"Rh": 0.136, "F": 0.013}}}, "ground_state": {"method": "r²SCAN", "program": "dft", "energy_above_hull_meV_per_atom": 0, "magnetic_order": "antiferromagnetic"}, "notes_on_the_results": {"notes": ["In the calculated order, spins are opposed in 2/3 of the Rh–Rh pairs at 4.96 Å and in 2/3 at 5.34 Å. The real crystal's pattern can be another.", "These values may be far off, even in sign, since it is an insulator whose Rh has 3 of one spin's d orbitals, and 1 of the other's, over 80% full. If its 4d or 5d ion has four d electrons, as its orbitals' occupations suggest, spin–orbit coupling may really cancel the moment.", "Spin–orbit coupling is added to the collinear state by second variation, and then self-consistently. In r²SCAN the spin moments within atomic spheres are Rh ±0.99; F ±0.12 and ±0.09 μB. Without spin–orbit coupling, and on a rough k-mesh, the gap is about 0.3 eV. With the coupling, the narrowest in the self-consistent runs is 0.30 eV.", "The easiest direction comes out as [1 −0.11 0.79]. Spins along [1 −0.33 −0.21] cost 0.90 meV per magnetic atom more, and along [0.69 1 −0.02], the hardest, 11.58. The barrier between the first two is K = 1.50 MJ/m³. The order has less symmetry than the crystal, and this is for the domain whose spins are reversed by the shortest step along [110] and kept by that along b.", "In meV per magnetic atom, the energy along [1 −0.33 −0.21] less that along [1 −0.11 0.79] is made of +0.84 from spin–orbit coupling in second variation, +0.06 from making it self-consistent and +0.00 from the dipolar fields between the atoms (without a sample's shape). Half the change in each element's spin–orbit energy is Li +0.00, Rh +0.79, F −0.01. That splits what two elements cause together equally between them, and would add up to the first part if second order were exact.", "Orbital moments are means over a site's atoms, projected on orthogonalised (Löwdin) atomic orbitals, in second variation, and positive where parallel to the atom's spin.", "The dipolar part is summed over the spin density of the run without spin–orbit coupling. It leaves out each atom's field on itself, taking an atom to be all the points that lie nearest to it.", "In its projected form, r²SCAN sees the spin density only along the direction that is being tested, so a tilt of the spins away from that direction has no exchange field.", "The finest k-mesh has 640 points, with a smearing of 0.05 eV. The directions are compared by their free energies at that smearing. The PAW data and the cutoff, of 627 eV, are the defaults of the DFT code.", "The remaining notes are on the crystal's structure and ground state.", "In its magnetic order, a distortion strains the crystal by up to 0.8% and shifts atoms by up to 0.02 Å, which is averaged out in the structure that is given.", "Without a U, the gap in r²SCAN of a compound with moments on an open d shell can be several times too narrow.", "The ground state leaves out spin–orbit coupling, which is strong on Rh, and can change or remove the moments, and with them the order and any gap."]}, "run_times": {"this_property": ["r²SCAN single point (16 atoms, 80 k-points, spin-polarised): 16 s on 16 vCPUs (Intel Xeon).", "NumPy and SciPy, dipolar sum over the spin density: 5 s on 16 vCPUs (Intel Xeon).", "r²SCAN single point with force-theorem magnetic anisotropy, continued from the converged state, 2 runs (16 atoms, 80 k-points, spin-polarised): 37 s and 2.4 min (640-point k-mesh for the non-self-consistent bands) on 16 vCPUs (Intel Xeon).", "r²SCAN+SOC single point, 6 runs (16 atoms, 640 k-points, non-collinear): 7.9 to 17 min each on 16 vCPUs (Intel Xeon), summing to 70 min.", "Together these used 19 vCPU-hours."]}}